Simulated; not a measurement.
{"formula": "IrPt2Zn4", "space_group": "Cmmm", "property": "plasma frequency and Fermi velocity", "method": {"name": "r²SCAN", "program": "The DFT code and BoltzTraP2 26.3.1", "known_error": "In our tests on 28 metals, its plasma frequencies missed the measured ones by 13% in the median and were mostly too high, most of all in the magnets Fe and FeSn, at 1.7 and 2.6 times the measured."}, "notes": ["BoltzTraP2 interpolated the bands from 808 irreducible k-points. The sums over the Fermi surface are at 300 K, without spin–orbit coupling. The plasma frequency is Drude's, unscreened. All electrons are taken to have one mean free path λ, which isn't calculated. Correlations that make electrons heavier are left out."], "values": {"plasma_frequency_eV": 4.63, "rms_fermi_velocity_1e5_m_per_s": 6.67, "resistivity_times_mean_free_path_1e-16_ohm_m2": 16.4, "lowest_plasma_frequency_eV": 3.53, "highest_plasma_frequency_eV": 5.18, "resistivity_times_mean_free_path_along_best_axis_1e-16_ohm_m2": 13.0, "resistivity_times_mean_free_path_along_worst_axis_1e-16_ohm_m2": 28.4}, "structure": {"cell": {"a": 5.81, "b": 8.547, "c": 4.286}, "sites": [["Ir", "2a", 0, 0, 0], ["Pt", "4j", 0, 0.2366, 0.5], ["Zn", "4e", 0.25, 0.25, 0], ["Zn", "4h", 0.2755, 0, 0.5]], "relaxed_in": "r²SCAN", "starting_structure": "a calculated one from the Alexandria database"}, "ground_state": {"method": "r²SCAN", "program": "dft", "energy_above_hull_meV_per_atom": 89, "magnetic_order": "none"}, "notes_on_the_results": {"notes": ["The plasma frequency is 5.18 eV along c, 5.00 along b and 3.53 along a, with a root mean square of 4.63. On their own k-mesh, these sums have 0.28 states per eV and atom at the Fermi level.", "The resistivity times λ is 13.0 × 10⁻¹⁶ Ω m² along c, 14.2 along b and 28.4 along a, with a harmonic mean of 16.4."]}, "run_times": {"this_property": ["r²SCAN single point with band energies (7 atoms, 420 k-points, bands at 120 k-points): 27 s on 4 vCPUs (Intel Xeon).", "r²SCAN single point with band energies, 4 runs (7 atoms, 420 k-points): from 10 s (bands at 320 k-points) to 22 s (bands at 310 k-points) on 16 vCPUs (Intel Xeon), summing to 66 s.", "BoltzTraP2, band interpolation and Boltzmann transport, 3 runs (7 atoms): from 7 s (5 bands, 120 irreducible k-points) to 8 s (6 bands, 808 irreducible k-points) on 4 vCPUs (AMD EPYC), summing to 23 s.", "Together these used 21 vCPU-minutes."]}}